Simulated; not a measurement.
{"formula": "ScGa3N4", "space_group": "Cm", "property": "lattice thermal conductivity", "of": {"temperature_K": 600}, "method": {"name": "the phonons' Boltzmann equation with three-phonon, four-phonon and isotope scattering, and wave-like tunnelling between branches, on forces from r²SCAN", "program": "The DFT code, phono3py 4.13 and FourPhonon 1.3, with our own scripts for the force constants", "known_error": "In our test of r²SCAN near 300 K on 44 crystals that are bonded in three dimensions, it lay typically 13% above single crystals' measured values and 50% above polycrystals', and one in ten was off by a factor of 2."}, "notes": ["The conductivity is the ordered model's. Scattering by disorder is left out, so the disordered alloy's may be several times lower, above all where it mixes unlike masses.", "The conductivity is a mean over directions, for the perfect lattice as it is at 0 K, whether or not that survives to this temperature.", "The force constants were fitted to the forces in 178 randomly displaced supercells, with Born charges found by perturbation theory with r²SCAN.", "The strongest bonds set the cubic forces' share, which says little of a loosely held atom.", "The carriers' medians are weighted by the heat that each mode carries, and that of the free path needn't be the product of the other two. These medians follow whichever modes still carry the heat, so more scattering can raise them.", "Branches are counted from the lowest at each wavevector.", "The phonons' mesh has 1,350 wavevectors, and a listed mode's share of the heat is that of all its equivalent wavevectors together. The modes nearest Γ also stand for the longer waves that the mesh misses, so their shares, and those of the lowest frequencies, depend on the mesh.", "Tunnelling between branches is in the conductivity, and is left out of the shares of the heat and of the medians. Tunnelling isn't calculated again for any figure in grains, with one isotope or without four-phonon scattering.", "The grains' walls are taken to scatter every phonon.", "Wavevectors q are in the reciprocal axes of the conventional cell.", "The remaining notes are on the crystal's structure and ground state.", "The gap in r²SCAN is typically 20 to 30% too narrow, by our tests."], "values": {"conductivity_W_per_m_K": 28, "conductivity_by_axis_W_per_m_K": {"a": 26, "b": 35, "c": 25}, "principal_conductivities_W_per_m_K": [24, 27, 35], "isotopically_pure_conductivity_W_per_m_K": 29, "conductivity_in_100_nm_grains_W_per_m_K": 17, "lattice_thermal_diffusivity_mm2_per_s": 9.2, "isochoric_heat_capacity_MJ_per_m3_K": 3.11, "heat_carriers": {"median_free_path_nm": 60, "median_speed_km_per_s": 3.5, "median_lifetime_ps": 16, "percent_of_heat_capacity_that_carries_half_the_heat": 2.1}, "frequency_below_which_heat_is_carried_cm-1": {"50%": 106, "90%": 199}, "percent_of_heat_by_frequency_cm-1": {"0 to 50": 13, "50 to 75": 18, "75 to 100": 14, "100 to 125": 14, "125 to 150": 11, "150 to 175": 11, "175 to 200": 8, "200 to 225": 4, "225 to 250": 2, "over 250": 4}, "percent_of_heat_by_branch": {"1": 23, "2": 26, "3": 23, "4": 5, "5": 5, "6": 5, "7 to 24": 13}, "modes_that_carry_the_most_heat": [{"branch": 3, "at": "q = (0, 1/15, 0)", "equivalent_wavevectors": 2, "frequency_cm-1": 52, "speed_km_per_s": 7.4, "lifetime_ps": 83, "percent_of_heat": 2.0}, {"branch": 3, "at": "q = (1/5, 1/15, 0)", "equivalent_wavevectors": 4, "frequency_cm-1": 67, "speed_km_per_s": 7.0, "lifetime_ps": 45, "percent_of_heat": 1.6}, {"branch": 3, "at": "q = (1/5, 0, −1/9)", "equivalent_wavevectors": 2, "frequency_cm-1": 52, "speed_km_per_s": 7.2, "lifetime_ps": 61, "percent_of_heat": 1.3}, {"branch": 3, "at": "q = (0, 1/15, 1/9)", "equivalent_wavevectors": 4, "frequency_cm-1": 73, "speed_km_per_s": 7.0, "lifetime_ps": 36, "percent_of_heat": 1.2}, {"branch": 3, "at": "q = (0, 0, 1/9)", "equivalent_wavevectors": 2, "frequency_cm-1": 55, "speed_km_per_s": 7.3, "lifetime_ps": 56, "percent_of_heat": 1.2}, {"branch": 3, "at": "q = (1/5, 1/15, −1/9)", "equivalent_wavevectors": 4, "frequency_cm-1": 72, "speed_km_per_s": 7.2, "lifetime_ps": 32, "percent_of_heat": 1.2}, {"branch": 2, "at": "q = (0, 1/15, 1/9)", "equivalent_wavevectors": 4, "frequency_cm-1": 42, "speed_km_per_s": 4.0, "lifetime_ps": 90, "percent_of_heat": 1.1}, {"branch": 3, "at": "q = (1/5, 0, 0)", "equivalent_wavevectors": 2, "frequency_cm-1": 50, "speed_km_per_s": 7.7, "lifetime_ps": 43, "percent_of_heat": 1.0}], "heat_capacity_weighted_anharmonic_linewidth_percent_of_frequency": 0.98, "cubic_forces_at_classical_thermal_displacements_percent_of_harmonic": 21, "four_phonon_percent_of_heat_carrying_phonons_scattering": 7, "tunnelling_percent_of_conductivity": 1}, "structure": {"cell": {"a": 11.922, "b": 3.263, "c": 5.664, "beta": 118.33}, "sites": [["Sc", "2a", 0, 0, 0], ["Ga", "2a", 0.2433, 0, 0.9038], ["Ga", "2a", 0.4974, 0, 0.4916], ["Ga", "2a", 0.7493, 0, 0.4161], ["N", "2a", 0.057, 0, 0.7067], ["N", "2a", 0.3067, 0, 0.3015], ["N", "2a", 0.5645, 0, 0.242], ["N", "2a", 0.8014, 0, 0.8011]], "relaxed_in": "r²SCAN", "starting_structure": "an ordered model of a disordered alloy, made by putting other elements into a structure from the Materials Project or the Crystallography Open Database and relaxing it with the learned potential PET-OMat"}, "ground_state": {"method": "r²SCAN", "program": "dft", "energy_above_hull_meV_per_atom": 135, "magnetic_order": "none"}, "notes_on_the_results": {"notes": ["The direction of the lowest principal value lies 16° from the normal to a and b.", "The conductivity would be 9% higher without four-phonon scattering, and 2% lower in the relaxation-time approximation.", "Our own correction for the longest sound waves, which phono3py's mesh samples poorly, gives 9% of the conductivity.", "A separate calculation of its harmonic spectrum, by frozen waves, found no imaginary mode at its own wavevectors."]}, "run_times": {"this_property": ["Drawing of randomly displaced supercells: 2 s on 4 vCPUs (AMD EPYC).", "r²SCAN single point, 182 runs: from 6 s (24 atoms, 2×2×2 k-mesh) to 21 s (40 atoms, 12 k-points) on 4 vCPUs (AMD EPYC), summing to 36 min.", "r²SCAN DFPT permittivity and Born charges with their ground state (8 atoms, 160 k-points, further k-points of its own for the field's response): 51 s on 4 vCPUs (Intel Xeon 6975P-C).", "phono3py and FourPhonon, phonon Boltzmann transport with three-phonon scattering and randomly sampled four-phonon processes, after a fit of force constants to given forces (8 atoms, 1,350 three-phonon q-points): 8.9 min on 16 vCPUs (AMD EPYC).", "Together these used 4.8 vCPU-hours."]}}